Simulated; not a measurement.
{"formula": "Zr3Ir", "space_group": "I-42m", "property": "phonon-limited electrical resistivity", "method": {"name": "An attempt at harmonic phonons and their coupling to each spin's electrons by linear response in PBEsol, without spin–orbit coupling", "program": "dft", "known_error": "It leaves out magnons and disorder of the spins, and in our tests it gave 0.24 to 0.79 times the measured resistivities of seven magnets that are ordered at 300 K, and Fe's current a polarisation of 21%, against 77% measured in a film (arXiv:2412.20531)."}, "notes": ["It's in PBEsol since we don't run r²SCAN's linear response on magnets."], "caution": "The crystal's structure or ground state is in some doubt; see the notes after the results.", "structure": {"cell": {"a": 10.765, "c": 5.739}, "sites": [["Zr", "8f", 0.354, 0, 0], ["Zr", "8i", 0.096, 0.096, 0.2388], ["Zr", "8i", 0.2053, 0.2053, 0.7446], ["Ir", "8g", 0.2922, 0, 0.5]], "relaxed_in": "r²SCAN", "starting_structure": "a measured one from the Crystallography Open Database"}, "values": {"resistivity_300K_microohm_cm": null}, "ground_state": {"method": "r²SCAN", "program": "dft", "energy_above_hull_meV_per_atom": 1, "magnetic_order": "ferromagnetic"}, "notes_on_the_results": {"notes": ["No value is given. PBEsol loses its moments, so the response would be of another state than the ground state's. Either state may be the real one.", "The remaining notes are on the crystal's structure and ground state.", "Learned potentials relaxed some other structures of this formula and put them higher, and DFT didn't calculate them, so one may still be lower.", "DFT often gives a metal weak moments that the real one lacks, so this one's may not be real."]}, "run_times": {"this_property": ["PBEsol single point, 2 runs (16 atoms): 14 s (32 k-points, spin-polarised) and 31 s (320 k-points) on 4 vCPUs (AMD EPYC).", "PBEsol single point (16 atoms, 320 k-points, spin-polarised): 23 s on 16 vCPUs (AMD EPYC).", "PBEsol relaxation (16 atoms, 160 k-points, 6 steps): 19 s on 16 vCPUs (AMD EPYC).", "Together these used 14 vCPU-minutes."]}}